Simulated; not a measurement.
{"formula": "Rb2Hg3Cl8", "space_group": "C2/m", "property": "band gap", "method": {"name": "HSE06, without phonons or spin–orbit coupling, but for the values that name the coupling", "program": "dft"}, "notes": ["HSE06's band edges were sought on its k-mesh, at points where the ground state's bands lie at or near their edges, and where its own levels pointed to a narrower gap. So a place that symmetry doesn't fix is usually taken from those bands, and is only rough.", "The change that spin–orbit coupling makes to the gap is from HSE06 made self-consistent with it.", "Coordinates of k are in the reciprocal axes of the conventional cell."], "caution": "The crystal's structure or ground state is in some doubt; see the notes after the results.", "values": {"band_gap_eV": 4.15, "gap_type": "indirect", "valence_top_at": "zone-boundary point k = (0, 0, 0.5)", "conduction_bottom_at": "Γ", "least_direct_gap_eV": 4.3, "least_direct_gap_at": "near k = (0, 0.13, 0)", "band_gap_with_spin_orbit_eV": 4.14, "least_direct_gap_with_spin_orbit_eV": 4.27}, "structure": {"cell": {"a": 14.869, "b": 10.241, "c": 5.539, "beta": 106.45}, "sites": [["Rb", "4i", 0.2665, 0, 0.9914], ["Hg", "2a", 0, 0, 0], ["Hg", "4h", 0, 0.304, 0.5], ["Cl", "4i", 0.1157, 0, 0.387], ["Cl", "4i", 0.3934, 0, 0.596], ["Cl", "8j", 0.1069, 0.2357, 0.8928]], "relaxed_in": "r²SCAN+rVV10", "starting_structure": "a calculated one from the Open Quantum Materials Database"}, "ground_state": {"method": "r²SCAN+rVV10", "program": "dft", "energy_above_hull_meV_per_atom": 43, "band_gap_eV": 3.25, "band_gap_with_spin_orbit_eV": 3.24, "magnetic_order": "none"}, "notes_on_the_results": {"notes": ["The remaining notes are on the crystal's structure and ground state.", "The crystal's relaxation moved far from the starting structure."], "on_the_method": {"known_error": "In our tests on ten ionic halides to which it gave 4 to 6 eV, HSE06 was 1.1 to 2.6 eV narrower than the measured band gap."}}, "run_times": {"this_property": ["HSE06 single point with band energies, 2 runs (13 atoms, 12 k-points): 12 s (bands at 2 k-points) and 18 s (bands at 5 k-points) on 16 vCPUs.", "HSE06+SOC single point with band energies (13 atoms, 12 k-points, bands at 2 k-points): 78 s on 32 vCPUs (Intel Xeon).", "Together these used 50 vCPU-minutes."]}}